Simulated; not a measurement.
{"formula": "LaY7O12", "space_group": "C2/c", "property": "point defect", "of": {"defect": "Ni on Y's site", "site": ["Y", "8f", 0.2194, 0.2513, 0.721]}, "method": {"name": "r²SCAN supercell at one k-point, searched from several starting structures in PBEsol, relaxed in VASP, given its energies by single points in our DFT code, corrected for its size, and set against HSE06's band edges", "program": "VASP 6.6.1 for the supercells' structures, with our DFT code for their energies, our DFT code for the band edges and the permittivity, and pydefect 0.10.1 for the correction", "known_error": "Twenty-nine levels of Ti to Cu, nearly all in tetrahedral semiconductors, were 0.2 eV from measured ones on average, but both in gaps of over 3.5 eV were 0.8 too high; formation energies were 0.5 eV off for Schottky and Frenkel pairs, nearly all in halides, and a like calculation of neutral oxygen vacancies was 0.8 eV off. All those tests but the oxygen vacancies' had VASP's energies for the supercells, and not our DFT code's. The cells weren't relaxed again in our DFT code, which would usually change the energies only slightly. A capture's relaxation and emission peak are more sensitive to that."}, "notes": ["The remaining notes are on the crystal's structure and ground state.", "The gap in r²SCAN is typically 20 to 30% too narrow, by our tests."], "caution": "Some of these results are doubtful; see the notes after them.", "structure": {"cell": {"a": 15.083, "b": 10.706, "c": 10.697, "beta": 134.75}, "sites": [["La", "4a", 0, 0, 0], ["Y", "4b", 0, 0.5, 0], ["Y", "4e", 0, 0.2235, 0.25], ["Y", "4e", 0, 0.7151, 0.25], ["Y", "8f", 0.2194, 0.2513, 0.721], ["Y", "8f", 0.2463, 0.4982, 0.5269], ["O", "8f", 0.0967, 0.3718, 0.4577], ["O", "8f", 0.1067, 0.1333, 0.7555], ["O", "8f", 0.1278, 0.3584, 0.0296], ["O", "8f", 0.1333, 0.1453, 0.2381], ["O", "8f", 0.1407, 0.404, 0.7699], ["O", "8f", 0.1463, 0.107, 0.5146]], "relaxed_in": "r²SCAN", "starting_structure": "an ordered model of a disordered alloy, made by putting other elements into a structure from the Materials Project or the Crystallography Open Database and relaxing it with the learned potential PET-OMat"}, "values": {"host_band_gap_eV": 5.57, "stable_charges": [3, 2, 1, 0, -1, -2, -3], "further_charges_may_be_stable": true, "transition_levels": [{"charges": "+3/+2", "above_valence_band_eV": 0.51, "below_conduction_band_eV": 5.05}, {"charges": "+2/+1", "above_valence_band_eV": 0.97, "below_conduction_band_eV": 4.6}, {"charges": "+1/0", "above_valence_band_eV": 1.14, "below_conduction_band_eV": 4.43}, {"charges": "0/-1", "above_valence_band_eV": 1.96, "below_conduction_band_eV": 3.61}, {"charges": "-1/-2", "above_valence_band_eV": 4.06, "below_conduction_band_eV": 1.51}, {"charges": "-2/-3", "above_valence_band_eV": 4.42, "below_conduction_band_eV": 1.15}], "formation_energy_with_fermi_level_at_valence_band_top_eV": {"+3": -0.1, "+2": 0.42, "+1": 1.39, "0": 2.53, "-1": 4.49, "-2": 8.55, "-3": 12.97}, "formation_energy_with_fermi_level_in_mid_gap_eV": 1.7, "growth_for_these_energies": {"favours_the_defect": "most", "chemical_potentials_from_elements_at_0_K_eV": {"Ni": -1.58, "Y": -8.03}, "in_equilibrium_with": ["the phases into which the crystal would decompose, in its place", "solid Y₂O₃ from the Materials Project", "solid LaNiO₃ from the Materials Project"]}, "unpaired_electrons": {"+3": 0, "+2": 1, "+1": 2, "0": 1, "-1": 2, "-2": 1, "-3": 0}, "capture_of_a_carrier": {"charge_before": 0, "captures": "electron", "zero_phonon_line_eV": 3.61, "relaxation_energy_eV": 1.27, "mean_phonon_energy_meV": 63, "huang_rhys_factor": 20.0, "classical_barrier_to_nonradiative_capture_eV": 1.09, "emission_peak_if_radiative_eV": 2.34, "emission_width_at_300_K_eV": 0.73}}, "ground_state": {"method": "r²SCAN", "program": "our DFT code", "energy_above_hull_meV_per_atom": 13, "magnetic_order": "none"}, "notes_on_the_results": {"notes": ["Charges from +3 to −3 were calculated, in a supercell of 80 atoms whose images lie 10.7 Å apart. There, at one mean-value k-point, away from Γ, VASP relaxed 36 defect structures with PBEsol, and then, with r²SCAN, the best at each charge that the defect held. A relaxation stops, often at its first step in the second functional, once it is predicted to gain under 4 meV more in the first or 8 meV in the second, and that gain is counted. One that runs out of steps may have up to 50 meV left. The size correction (after Kumagai and Oba) uses a static permittivity of 13.7 to 13.8 by axis. Of three sites it is on the one that is lowest at a charge of −1, by 0.48 and 0.74 eV in PBEsol. Its other charges were started only there, and on another site its levels may differ. Of the five sites that Y has, only three were calculated.", "Aligned by the mean electrostatic potential, HSE06's valence-band top lies 0.72 eV below r²SCAN's, and its conduction-band bottom 0.23 eV above r²SCAN's, whose gap is 4.61 eV with the supercell's settings. Unless it is said below, a deep level stays put while those edges move, so its depth changes by that edge's shift.", "The formation energies and levels are from single points in our DFT code with r²SCAN, at the same k-point, on the structures that VASP relaxed: the perfect cell's and the defect's at charges of +3, +2, +1, 0, −1, −2 and −3. The elements' energies are our DFT code's too, as the chemical potentials are. The structures, the spins, the orbitals that decide which states count and the relaxation that follows a capture are VASP's. So are r²SCAN's own gap and band edges above, and the energy by which the perfect crystal traps a carrier, which therefore compares only roughly with the energies here.", "At a charge of −1, with two unpaired electrons and 85% of the atoms' spin on one Ni, it has 4 O at 1.96 to 2.17 Å, where Y had 6 O at 2.23 to 2.38 Å (of which 2 O are now 3.01 to 3.09 Å away), and lies 0.5 Å off the site. At a charge of −2, with one unpaired electron and 88% of the atoms' spin on one Ni, it has 2 O at 1.77 Å, where Y had 6 O at 2.23 to 2.38 Å (of which 4 O are now 3.22 to 3.61 Å away), and lies 1.3 Å off the site. At a charge of 0, with one unpaired electron and 82% of the atoms' spin on one Ni, it has 4 O at 1.85 to 1.94 Å, where Y had 6 O at 2.23 to 2.38 Å (of which 2 O are now 3.08 to 3.23 Å away), and lies 0.6 Å off the site. At a charge of +1, with two unpaired electrons and 63% of the atoms' spin on one Ni, it has 5 O at 1.91 to 1.98 Å, where Y had 6 O at 2.23 to 2.38 Å (of which 1 O is now 3.10 Å away), and lies 0.3 Å off the site. At a charge of −3, it has 2 O at 1.79 Å, where Y had 6 O at 2.23 to 2.38 Å (of which 4 O are now 3.51 to 3.89 Å away), and lies 1.6 Å off the site.", "These energies put the crystal 13 meV per atom above its competing phases of other formulas, which is within the functional's error, so it is taken as level with them, which narrows the chemical potentials' range or fixes them.", "At a charge of 0 the defect can capture an electron from the conduction-band bottom, which frees 3.61 eV. The atoms then move, by 2.0 amu^½ Å in mass-weighted distance, and give 1.27 eV to phonons, so the emission peaks at 2.34 eV. Of that relaxation, 0.35 eV is the correction for the cell's size, mostly for the ions' polarisation beyond it. The motion and its forces are only those within the cell. By the forces that set off that motion, the phonons' mean energy is 63 meV, and so the Huang–Rhys factor is 20. That makes the band 0.67 eV wide at half its height in the cold, and 0.73 eV at 300 K. The two states' parabolas cross 1.1 eV up, which is the classical barrier to capture without light. Any error in HSE06's gap passes into these energies. Stiff modes rule the phonons' mean energy, so the Huang–Rhys factor is a lower bound. This isn't the light of a transition within Ni's own d or f shells, which wasn't calculated. In our tests in GaN, this method's emission peaks were 0.15 to 0.9 eV too low.", "Where Ni has a partly filled d or f shell, its levels are less sure, since r²SCAN misplaces such a shell. Much of the conduction-band bottom lies on La, whose 4f levels r²SCAN misplaces, so the defect's levels are less sure than usual.", "O₂ is taken as no richer than at 1000 K and 1 bar, and all else is at 0 K. With the Fermi level less than 0.03 eV above the valence-band top, or less than 1.29 eV below the conduction-band bottom, its energy is below zero, so it would form until it had pushed the Fermi level back.", "The level (+3/+2) lies inside r²SCAN's own valence band, and would leave the gap if it moved with that edge to HSE06's. By this method, the last hole at a charge of +3 is bound hardly more deeply, if at all, than one that traps itself in the perfect crystal, which gains 0.56 eV with its self-interaction avoided. So it may belong or pass to the host, and that charge may not be stable. The charge +1 is stable by only 0.09 eV, which is within this method's error, so it may not be stable at all. Its structure at a charge of +3 and +2 isn't described here, and may differ by bonds that are broken or made. No charge more positive than +3 was calculated, though it may reach one, so a level may be missing, and the formation energy too high. Only the nearest neighbours are listed, so longer bonds may be left out. HSE06 often makes so wide a gap too narrow, by a few tenths of an eV or, in the widest, by over 2 eV, so levels may lie further from one edge or both than is given, and one just inside the true gap may be missed. The edges' error also passes into the formation energies of charged states, and of those with a shallow or localised carrier."]}, "run_times": {"this_property": ["Our DFT code, r²SCAN single point (40 atoms, 24 k-points): 9 s on 16 vCPUs (AMD EPYC).", "Our DFT code, r²SCAN single point, 8 runs (80 atoms, 1 k-point): from 18 s to 3.4 min (spin-polarised, charged cell) on 4 vCPUs (Intel Xeon), summing to 16 min.", "Our DFT code, HSE06 single point with band energies (40 atoms, 2×2×2 k-mesh, bands at 3 k-points): 4.6 min on 16 vCPUs (AMD EPYC).", "Our DFT code, r²SCAN single point with band energies (40 atoms, 32 k-points, bands at 4 k-points): 17 s on 16 vCPUs (AMD EPYC).", "Our DFT code, r²SCAN DFPT Γ-point phonons, permittivity and Born charges with their ground state (40 atoms, 24 k-points, further k-points of its own for the field's response): 3.0 min on 16 vCPUs (AMD EPYC).", "pydefect, finite-size charge corrections, 44 runs: 2 to 3 s each on 4 vCPUs, summing to 1.8 min.", "Its runs, timed or not, include those on the perfect crystal, and any on an element, but not those behind its hull of competing phases."]}}